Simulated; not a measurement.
{"formula": "C8H7KO2S", "space_group": "P2_1/c", "property": "point defect", "of": {"defect": "Cl on O's site", "site": ["O", "4e", 0.1034, 0.0613, 0.6615]}, "method": {"name": "r²SCAN+rVV10 supercell at one k-point, searched from several starting structures in PBEsol, corrected for its size, and set against HSE06's band edges", "program": "VASP 6.6.1, with our DFT code for the band edges and the permittivity, and pydefect 0.10.1 for the correction"}, "notes": ["Charges from +1 to −3 were calculated, in a supercell of 152 atoms whose images lie 10.7 Å apart. There, at one mean-value k-point, away from Γ, VASP relaxed 20 defect structures with PBEsol, and then, with r²SCAN+rVV10, the best at each charge that the defect held. A relaxation stops, often at its first step in the second functional, once it is predicted to gain under 4 meV more in the first or 8 meV in the second, and that gain is counted. One that runs out of steps may have up to 50 meV left. The size correction (after Kumagai and Oba) uses a static permittivity of 3.7 to 4.2 by axis. Of two sites it is on the one that is lowest at a charge of +1, by 0.87 eV in PBEsol. Its other charges were started only there, and on another site its levels may differ.", "The remaining notes are on the crystal's structure and ground state.", "The gap in r²SCAN+rVV10 is typically 20 to 30% too narrow, by our tests."], "caution": "Some of these results are doubtful; see the notes after them.", "values": {"stable_charges": null, "transition_levels": null, "formation_energy_with_fermi_level_at_valence_band_top_eV": null, "formation_energy_with_fermi_level_in_mid_gap_eV": null}, "structure": {"cell": {"a": 14.976, "b": 6.944, "c": 8.187, "beta": 99.66}, "sites": [["K", "4e", 0.0609, 0.1117, 0.3023], ["H", "4e", 0.2411, 0.1126, 0.1519], ["H", "4e", 0.2604, 0.6414, 0.42], ["H", "4e", 0.3334, 0.5395, 0.7331], ["H", "4e", 0.3361, 0.2119, 0.2863], ["H", "4e", 0.4288, 0.6117, 0.4808], ["H", "4e", 0.4285, 0.0721, 0.4807], ["H", "4e", 0.5116, 0.504, 0.2582], ["C", "4e", 0.1495, 0.5791, 0.1306], ["C", "4e", 0.2508, 0.5606, 0.1667], ["C", "4e", 0.2933, 0.0852, 0.2587], ["C", "4e", 0.2983, 0.5967, 0.3246], ["C", "4e", 0.2979, 0.0017, 0.5421], ["C", "4e", 0.3923, 0.5782, 0.3583], ["C", "4e", 0.3918, 0.0221, 0.5756], ["C", "4e", 0.4385, 0.5195, 0.2335], ["O", "4e", 0.1034, 0.0613, 0.6615], ["O", "4e", 0.2465, 0.0426, 0.3929], ["S", "4e", 0.1057, 0.7093, 0.5422]], "relaxed_in": "r²SCAN+rVV10", "starting_structure": "a measured one from the Crystallography Open Database"}, "ground_state": {"method": "r²SCAN+rVV10", "program": "our DFT code", "energy_above_hull_meV_per_atom": 198, "magnetic_order": "none"}, "notes_on_the_results": {"notes": ["The band edges are HSE06's, by our DFT code, 4.3 eV apart. Aligned by the mean electrostatic potential, HSE06's valence-band top lies 0.44 eV below r²SCAN+rVV10's, and its conduction-band bottom 0.45 eV above r²SCAN+rVV10's, whose gap is 3.42 eV with the supercell's settings. Unless it is said below, a deep level stays put while those edges move, so its depth changes by that edge's shift.", "The defect's levels aren't settled, since at a charge of −3 a run didn't finish or didn't settle.", "The study goes on without counting those runs of the defect, so none of the numbers below is settled. That leaves no calculated state at a charge of −3, though one there may be stable. It may lie far lower, so any formation energy below may be far too high, and any charge beyond those that were calculated is a guess. As the Fermi level rises through the gap, the defect's charge goes from +1 to 0, then −1. (+1/0) lies 1.33 eV above the valence-band top and 2.98 eV below the conduction-band bottom. (0/−1) lies 3.23 eV above the valence-band top and 1.08 eV below the conduction-band bottom. A missing state could only deepen the donor level.", "At a charge of +1, it has 1 C at 1.76 Å, where O had 1 C at 1.24 Å, and lies 0.3 Å off the site. At a charge of 0, with one unpaired electron and 58% of the atoms' spin on one C, it has 1 C at 1.82 Å, where O had 1 C at 1.24 Å, and lies 0.7 Å off the site. At a charge of −1, it has 2 H at 2.44 to 2.96 Å and 1 K at 2.78 Å, where O had 1 C at 1.24 Å and 1 K at 2.67 Å (of which 1 C is now 3.20 Å away), and lies 2.1 Å off the site.", "Formation energy, not settled: 2.59 eV with the Fermi level in mid-gap (1.26 eV at the valence-band top and 1.50 eV at the conduction-band bottom), with chemical potentials, counted from the elements at 0 K, of −2.20 eV for Cl and −2.56 eV for O, in equilibrium with elemental C, solid CH₄ from the Materials Project, solid H₂O from the Materials Project, solid KSH from the Materials Project, solid KCl from the Materials Project and solid K₂S₅ from the Materials Project. By these energies the crystal can't form from H₂ and O₂ at 1000 K and 1 bar (−0.71 eV for H and −1.10 eV for O), so, of the growths that its competing phases allow, the one that needs the least of those gases is taken, whether or not it is the best. These energies put the crystal 198 meV per atom above its competing phases of other formulas, so it is taken as level with them, which narrows the chemical potentials' range or fixes them.", "At a charge of +1 the defect can capture an electron from the conduction-band bottom, which frees 2.98 eV. Its luminescence isn't settled, since its levels aren't, so these numbers are only for information. The atoms then move, by 4.8 amu^½ Å in mass-weighted distance, and give 0.52 eV to phonons, so the emission peaks at 2.46 eV. Of that relaxation, 0.15 eV is the correction for the cell's size, mostly for the ions' polarisation beyond it. The motion and its forces are only those within the cell. By the forces that set off that motion, the phonons' mean energy is 62 meV, and so the Huang–Rhys factor is 8.4. That makes the band 0.42 eV wide at half its height in the cold, and 0.46 eV at 300 K. The two states' parabolas cross 2.9 eV up, which is the classical barrier to capture without light. Any error in HSE06's gap passes into these energies.", "At a charge of −3 at least one starting structure didn't settle, or rearranged the whole cell, and is left out.", "At a charge of −1 it has moved so far that it is really an interstitial beside a vacancy. Only the nearest neighbours are listed, so longer bonds may be left out.", "The remaining notes are on the crystal's structure and ground state.", "Its volume ends 6% smaller than in the measured structure from which it began. The calculation leaves out thermal and zero-point expansion."], "on_the_method": {"known_error": "Twenty donors' levels were 0.15 eV from measured ones on average, but the seven deeper than 0.1 eV were 0.4 off and the worst 1.4; formation energies were 0.5 eV off for Schottky and Frenkel pairs, nearly all in halides, and a like calculation of neutral oxygen vacancies was 0.8 eV off."}}, "run_times": {"this_property": ["Our DFT code, r²SCAN single point, 2 runs (76 atoms): 9 s (12 k-points) and 20 s (48 k-points) on 16 vCPUs (AMD EPYC).", "Our DFT code, r²SCAN single point with band energies, 4 runs (76 atoms): from 10 s (24 k-points, bands at 4 k-points) to 27 s (12 k-points, bands at 44 k-points) on 16 vCPUs, summing to 70 s.", "Our DFT code, HSE06 single point with band energies (76 atoms, 9 k-points, bands at 4 k-points): 2.1 min on 32 vCPUs (AMD EPYC).", "Our DFT code, r²SCAN DFPT Γ-point phonons, permittivity and Born charges with their ground state (76 atoms, 12 k-points, further k-points of its own for the field's response): 3.1 min on 16 vCPUs (AMD EPYC).", "pydefect, finite-size charge corrections, 21 runs: 2 to 5 s each on 4 vCPUs, summing to 60 s.", "Its runs, timed or not, include those on the perfect crystal, and any on an element, but not those behind its hull of competing phases."]}}